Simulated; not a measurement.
{"formula": "CaRu2O6", "space_group": "Pnma", "property": "infrared spectrum", "method": {"name": "r²SCAN, from the harmonic vibrations at Γ and the Born charges, with those charges from Berry phases, and with the electronic permittivity in HSE06", "program": "dft", "known_error": "In our tests of r²SCAN on 200 measured infrared and Raman lines of 41 crystals, half of the frequencies were within 1.6% and nine in ten within 7%, soft ones worst, but no intensity was compared with a measurement; none of those tests was on a magnet."}, "notes": ["In our tests HSE06's electronic permittivity was 5% below the measured one in MnO, and 7 to 25% below PBEsol+U's in four oxides.", "By symmetry, the optical modes are 15Ag + 12B1g + 15B2g + 12B3g, seen in Raman spectra alone; 14B1u + 11B2u + 14B3u, seen in infrared spectra alone; and 12Au, seen in neither.", "Only a few kinds of bond are examined in naming a mode's motion, so it may also stretch others.", "The lines are at their harmonic, transverse frequencies. Stability away from Γ wasn't calculated. Intensities are areas, averaged over directions and for a mole of the formula as it's written. A relative one has the largest as 100, and is null where symmetry forbids the line. Brackets give the direction of the field that is absorbed. Only the main shares of the kinetic energy are given.", "The remaining notes are on the crystal's structure and ground state.", "r²SCAN can choose the wrong magnetic order, or give one to a crystal that really has none."], "caution": "Some of these results are doubtful; see the notes after them.", "values": {"infrared_active_lines": 39, "strongest_line_cm-1": 162, "its_intensity_km_per_mol": 3703, "total_intensity_km_per_mol": 21693, "highest_polar_longitudinal_frequency_cm-1": 807, "lines": [{"frequency_cm-1": 81, "symmetry": "B3g", "relative_intensity": null, "raman_active": true, "kinetic_energy": "Ru 95%"}, {"frequency_cm-1": 89, "symmetry": "Au", "relative_intensity": null, "raman_active": false, "kinetic_energy": "Ru 72%, O 16%"}, {"frequency_cm-1": 102, "symmetry": "B2u (∥ b)", "relative_intensity": 0, "raman_active": false, "kinetic_energy": "Ru 82%, O 17%"}, {"frequency_cm-1": 108, "symmetry": "Ag", "relative_intensity": null, "raman_active": true, "kinetic_energy": "Ru 72%, O 24%"}, {"frequency_cm-1": 124, "symmetry": "B1g", "relative_intensity": null, "raman_active": true, "kinetic_energy": "Ru 97%"}, {"frequency_cm-1": 138, "symmetry": "Au", "relative_intensity": null, "raman_active": false, "kinetic_energy": "Ru 69%, O 28%"}, {"frequency_cm-1": 144, "symmetry": "B2g", "relative_intensity": null, "raman_active": true, "kinetic_energy": "Ca 73%"}, {"frequency_cm-1": 145, "symmetry": "B1g", "relative_intensity": null, "raman_active": true, "kinetic_energy": "Ru 76%, O 24%"}, {"frequency_cm-1": 152, "symmetry": "B3u (∥ a)", "relative_intensity": 0, "raman_active": false, "kinetic_energy": "Ru 42%, O 32%, Ca 27%"}, {"frequency_cm-1": 160, "symmetry": "Ag", "relative_intensity": null, "raman_active": true, "kinetic_energy": "Ca 81%"}, {"frequency_cm-1": 162, "symmetry": "B2u (∥ b)", "relative_intensity": 100, "raman_active": false, "kinetic_energy": "Ru 47%, O 32%, Ca 21%"}, {"frequency_cm-1": 170, "symmetry": "B1u (∥ c)", "relative_intensity": 0, "raman_active": false, "kinetic_energy": "Ca 85%"}, {"frequency_cm-1": 171, "symmetry": "B3g", "relative_intensity": null, "raman_active": true, "kinetic_energy": "O 63%, Ru 28%"}, {"frequency_cm-1": 184, "symmetry": "B3u (∥ a)", "relative_intensity": 0, "raman_active": false, "kinetic_energy": "Ca 78%"}, {"frequency_cm-1": 185, "symmetry": "B1u (∥ c)", "relative_intensity": 0, "raman_active": false, "kinetic_energy": "Ru 59%, O 40%"}, {"frequency_cm-1": 187, "symmetry": "Au", "relative_intensity": null, "raman_active": false, "kinetic_energy": "Ca 67%, Ru 27%"}, {"frequency_cm-1": 194, "symmetry": "B1u (∥ c)", "relative_intensity": 3, "raman_active": false, "kinetic_energy": "O 70%, Ca 18%"}, {"frequency_cm-1": 200, "symmetry": "B2g", "relative_intensity": null, "raman_active": true, "kinetic_energy": "Ca 45%, Ru 30%, O 25%"}, {"frequency_cm-1": 205, "symmetry": "B3g", "relative_intensity": null, "raman_active": true, "kinetic_energy": "Ca 43%, Ru 40%, O 17%"}, {"frequency_cm-1": 209, "symmetry": "B2g", "relative_intensity": null, "raman_active": true, "kinetic_energy": "Ru 66%, O 34%"}, {"frequency_cm-1": 211, "symmetry": "B2u (∥ b)", "relative_intensity": 38, "raman_active": false, "kinetic_energy": "Ca 59%, O 30%"}, {"frequency_cm-1": 214, "symmetry": "B3u (∥ a)", "relative_intensity": 0, "raman_active": false, "kinetic_energy": "O 62%, Ca 33%"}, {"frequency_cm-1": 215, "symmetry": "Au", "relative_intensity": null, "raman_active": false, "kinetic_energy": "Ru 69%, O 26%"}, {"frequency_cm-1": 223, "symmetry": "Ag", "relative_intensity": null, "raman_active": true, "kinetic_energy": "Ca 84%"}, {"frequency_cm-1": 239, "symmetry": "B1g", "relative_intensity": null, "raman_active": true, "kinetic_energy": "Ca 82%"}, {"frequency_cm-1": 240, "symmetry": "B2g", "relative_intensity": null, "raman_active": true, "kinetic_energy": "Ca 48%, O 29%, Ru 23%"}, {"frequency_cm-1": 243, "symmetry": "Ag", "relative_intensity": null, "raman_active": true, "kinetic_energy": "O 63%, Ru 36%"}, {"frequency_cm-1": 249, "symmetry": "Ag", "relative_intensity": null, "raman_active": true, "kinetic_energy": "O 93%"}, {"frequency_cm-1": 249, "symmetry": "B3u (∥ a)", "relative_intensity": 0, "raman_active": false, "kinetic_energy": "Ru 62%, O 35%"}, {"frequency_cm-1": 251, "symmetry": "B1u (∥ c)", "relative_intensity": 5, "raman_active": false, "kinetic_energy": "Ca 57%, O 30%"}, {"frequency_cm-1": 251, "symmetry": "B2u (∥ b)", "relative_intensity": 42, "raman_active": false, "kinetic_energy": "O 57%, Ru 42%"}, {"frequency_cm-1": 258, "symmetry": "Ag", "relative_intensity": null, "raman_active": true, "kinetic_energy": "O 64%, Ru 21%"}, {"frequency_cm-1": 260, "symmetry": "B2g", "relative_intensity": null, "raman_active": true, "kinetic_energy": "O 78%, Ru 17%"}, {"frequency_cm-1": 262, "symmetry": "B2g", "relative_intensity": null, "raman_active": true, "kinetic_energy": "O 60%, Ru 26%"}, {"frequency_cm-1": 264, "symmetry": "B1g", "relative_intensity": null, "raman_active": true, "kinetic_energy": "O 62%, Ru 24%"}, {"frequency_cm-1": 267, "symmetry": "Au", "relative_intensity": null, "raman_active": false, "kinetic_energy": "O 89%"}, {"frequency_cm-1": 267, "symmetry": "B3g", "relative_intensity": null, "raman_active": true, "kinetic_energy": "Ca 40%, Ru 31%, O 28%"}, {"frequency_cm-1": 273, "symmetry": "B1u (∥ c)", "relative_intensity": 0, "raman_active": false, "kinetic_energy": "O 73%, Ru 18%"}, {"frequency_cm-1": 283, "symmetry": "B3u (∥ a)", "relative_intensity": 30, "raman_active": false, "kinetic_energy": "O 60%, Ca 21%, Ru 18%"}, {"frequency_cm-1": 289, "symmetry": "B3u (∥ a)", "relative_intensity": 0, "raman_active": false, "kinetic_energy": "O 85%"}, {"frequency_cm-1": 289, "symmetry": "B3g", "relative_intensity": null, "raman_active": true, "kinetic_energy": "Ru 55%, O 40%"}, {"frequency_cm-1": 293, "symmetry": "B2g", "relative_intensity": null, "raman_active": true, "kinetic_energy": "O 71%, Ru 22%"}, {"frequency_cm-1": 294, "symmetry": "B1g", "relative_intensity": null, "raman_active": true, "kinetic_energy": "O 80%, Ru 18%"}, {"frequency_cm-1": 307, "symmetry": "B2u (∥ b)", "relative_intensity": 7, "raman_active": false, "kinetic_energy": "O 86%"}, {"frequency_cm-1": 309, "symmetry": "Ag", "relative_intensity": null, "raman_active": true, "kinetic_energy": "O 64%, Ru 27%"}, {"frequency_cm-1": 313, "symmetry": "Au", "relative_intensity": null, "raman_active": false, "kinetic_energy": "O 79%"}, {"frequency_cm-1": 324, "symmetry": "B1u (∥ c)", "relative_intensity": 7, "raman_active": false, "kinetic_energy": "Ru 45%, O 44%"}, {"frequency_cm-1": 329, "symmetry": "B2g", "relative_intensity": null, "raman_active": true, "kinetic_energy": "O 82%, Ru 15%"}, {"frequency_cm-1": 330, "symmetry": "Ag", "relative_intensity": null, "raman_active": true, "kinetic_energy": "O 72%, Ru 27%"}, {"frequency_cm-1": 330, "symmetry": "Au", "relative_intensity": null, "raman_active": false, "kinetic_energy": "O 88%"}, {"frequency_cm-1": 336, "symmetry": "B3g", "relative_intensity": null, "raman_active": true, "kinetic_energy": "O 79%, Ru 20%"}, {"frequency_cm-1": 339, "symmetry": "B1g", "relative_intensity": null, "raman_active": true, "kinetic_energy": "O 85%"}, {"frequency_cm-1": 345, "symmetry": "B3u (∥ a)", "relative_intensity": 0, "raman_active": false, "kinetic_energy": "O 81%"}, {"frequency_cm-1": 346, "symmetry": "Ag", "relative_intensity": null, "raman_active": true, "kinetic_energy": "Ru 50%, O 49%"}, {"frequency_cm-1": 350, "symmetry": "B3g", "relative_intensity": null, "raman_active": true, "kinetic_energy": "O 83%, Ru 17%"}, {"frequency_cm-1": 356, "symmetry": "B1u (∥ c)", "relative_intensity": 0, "raman_active": false, "kinetic_energy": "O 83%, Ru 16%"}, {"frequency_cm-1": 357, "symmetry": "B3u (∥ a)", "relative_intensity": 59, "raman_active": false, "kinetic_energy": "O 83%"}, {"frequency_cm-1": 357, "symmetry": "B1g", "relative_intensity": null, "raman_active": true, "kinetic_energy": "O 50%, Ru 49%"}, {"frequency_cm-1": 362, "symmetry": "B2u (∥ b)", "relative_intensity": 6, "raman_active": false, "kinetic_energy": "O 78%, Ru 19%"}, {"frequency_cm-1": 375, "symmetry": "B1u (∥ c)", "relative_intensity": 3, "raman_active": false, "kinetic_energy": "O 90%"}, {"frequency_cm-1": 388, "symmetry": "B1u (∥ c)", "relative_intensity": 7, "raman_active": false, "kinetic_energy": "O 88%"}, {"frequency_cm-1": 390, "symmetry": "B2g", "relative_intensity": null, "raman_active": true, "kinetic_energy": "O 82%, Ru 18%"}, {"frequency_cm-1": 400, "symmetry": "Ag", "relative_intensity": null, "raman_active": true, "kinetic_energy": "O 96%"}, {"frequency_cm-1": 404, "symmetry": "B2g", "relative_intensity": null, "raman_active": true, "kinetic_energy": "O 70%, Ru 30%"}, {"frequency_cm-1": 407, "symmetry": "B3u (∥ a)", "relative_intensity": 0, "raman_active": false, "kinetic_energy": "O 99%"}, {"frequency_cm-1": 417, "symmetry": "B1u (∥ c)", "relative_intensity": 7, "raman_active": false, "kinetic_energy": "O 91%"}, {"frequency_cm-1": 428, "symmetry": "Ag", "relative_intensity": null, "raman_active": true, "kinetic_energy": "O 77%, Ru 23%"}, {"frequency_cm-1": 431, "symmetry": "B3u (∥ a)", "relative_intensity": 0, "raman_active": false, "kinetic_energy": "O 77%, Ru 23%"}, {"frequency_cm-1": 437, "symmetry": "B2g", "relative_intensity": null, "raman_active": true, "kinetic_energy": "O 86%"}, {"frequency_cm-1": 441, "symmetry": "B1u (∥ c)", "relative_intensity": 17, "raman_active": false, "kinetic_energy": "O 85%"}, {"frequency_cm-1": 445, "symmetry": "Ag", "relative_intensity": null, "raman_active": true, "kinetic_energy": "O 88%"}, {"frequency_cm-1": 447, "symmetry": "B2u (∥ b)", "relative_intensity": 1, "raman_active": false, "kinetic_energy": "O 96%", "motion": "stretches Ru–O"}, {"frequency_cm-1": 453, "symmetry": "B2g", "relative_intensity": null, "raman_active": true, "kinetic_energy": "O 87%"}, {"frequency_cm-1": 454, "symmetry": "B1g", "relative_intensity": null, "raman_active": true, "kinetic_energy": "O 96%", "motion": "stretches Ru–O"}, {"frequency_cm-1": 455, "symmetry": "B3u (∥ a)", "relative_intensity": 0, "raman_active": false, "kinetic_energy": "O 76%, Ru 24%"}, {"frequency_cm-1": 466, "symmetry": "Au", "relative_intensity": null, "raman_active": false, "kinetic_energy": "O 84%, Ru 16%", "motion": "stretches Ru–O"}, {"frequency_cm-1": 471, "symmetry": "B2u (∥ b)", "relative_intensity": 15, "raman_active": false, "kinetic_energy": "O 77%, Ru 23%", "motion": "stretches Ru–O"}, {"frequency_cm-1": 477, "symmetry": "B3g", "relative_intensity": null, "raman_active": true, "kinetic_energy": "O 94%", "motion": "stretches Ru–O"}, {"frequency_cm-1": 481, "symmetry": "B3u (∥ a)", "relative_intensity": 61, "raman_active": false, "kinetic_energy": "O 95%", "motion": "stretches Ru–O"}, {"frequency_cm-1": 502, "symmetry": "B1u (∥ c)", "relative_intensity": 7, "raman_active": false, "kinetic_energy": "O 88%"}, {"frequency_cm-1": 505, "symmetry": "Ag", "relative_intensity": null, "raman_active": true, "kinetic_energy": "O 97%", "motion": "stretches Ru–O"}, {"frequency_cm-1": 508, "symmetry": "Au", "relative_intensity": null, "raman_active": false, "kinetic_energy": "O 94%", "motion": "stretches Ru–O"}, {"frequency_cm-1": 510, "symmetry": "B1g", "relative_intensity": null, "raman_active": true, "kinetic_energy": "O 96%", "motion": "stretches Ru–O"}, {"frequency_cm-1": 510, "symmetry": "B2g", "relative_intensity": null, "raman_active": true, "kinetic_energy": "O 94%", "motion": "stretches Ru–O"}, {"frequency_cm-1": 525, "symmetry": "B3u (∥ a)", "relative_intensity": 5, "raman_active": false, "kinetic_energy": "O 79%, Ru 21%", "motion": "stretches Ru–O"}, {"frequency_cm-1": 533, "symmetry": "B3g", "relative_intensity": null, "raman_active": true, "kinetic_energy": "O 96%", "motion": "stretches Ru–O"}, {"frequency_cm-1": 535, "symmetry": "Au", "relative_intensity": null, "raman_active": false, "kinetic_energy": "O 97%", "motion": "stretches Ru–O"}, {"frequency_cm-1": 554, "symmetry": "B1g", "relative_intensity": null, "raman_active": true, "kinetic_energy": "O 98%", "motion": "stretches Ru–O"}, {"frequency_cm-1": 555, "symmetry": "B3g", "relative_intensity": null, "raman_active": true, "kinetic_energy": "O 99%", "motion": "stretches Ru–O"}, {"frequency_cm-1": 558, "symmetry": "B2u (∥ b)", "relative_intensity": 96, "raman_active": false, "kinetic_energy": "O 99%", "motion": "stretches Ru–O"}, {"frequency_cm-1": 590, "symmetry": "Ag", "relative_intensity": null, "raman_active": true, "kinetic_energy": "O 96%", "motion": "stretches Ru–O"}, {"frequency_cm-1": 594, "symmetry": "B2g", "relative_intensity": null, "raman_active": true, "kinetic_energy": "O 95%", "motion": "stretches Ru–O"}, {"frequency_cm-1": 623, "symmetry": "B1u (∥ c)", "relative_intensity": 8, "raman_active": false, "kinetic_energy": "O 87%", "motion": "stretches Ru–O"}, {"frequency_cm-1": 631, "symmetry": "B2u (∥ b)", "relative_intensity": 0, "raman_active": false, "kinetic_energy": "O 100%", "motion": "stretches Ru–O"}, {"frequency_cm-1": 635, "symmetry": "B3g", "relative_intensity": null, "raman_active": true, "kinetic_energy": "O 97%", "motion": "stretches Ru–O"}, {"frequency_cm-1": 655, "symmetry": "Au", "relative_intensity": null, "raman_active": false, "kinetic_energy": "O 94%", "motion": "stretches Ru–O"}, {"frequency_cm-1": 656, "symmetry": "B1g", "relative_intensity": null, "raman_active": true, "kinetic_energy": "O 97%", "motion": "stretches Ru–O"}, {"frequency_cm-1": 666, "symmetry": "Ag", "relative_intensity": null, "raman_active": true, "kinetic_energy": "O 98%", "motion": "stretches Ru–O"}, {"frequency_cm-1": 669, "symmetry": "B1u (∥ c)", "relative_intensity": 52, "raman_active": false, "kinetic_energy": "O 95%", "motion": "stretches Ru–O"}, {"frequency_cm-1": 718, "symmetry": "B3u (∥ a)", "relative_intensity": 5, "raman_active": false, "kinetic_energy": "O 100%", "motion": "stretches Ru–O"}, {"frequency_cm-1": 730, "symmetry": "B2g", "relative_intensity": null, "raman_active": true, "kinetic_energy": "O 95%", "motion": "stretches Ru–O"}, {"frequency_cm-1": 731, "symmetry": "Au", "relative_intensity": null, "raman_active": false, "kinetic_energy": "O 99%", "motion": "stretches Ru–O"}, {"frequency_cm-1": 736, "symmetry": "B1g", "relative_intensity": null, "raman_active": true, "kinetic_energy": "O 100%", "motion": "stretches Ru–O"}, {"frequency_cm-1": 756, "symmetry": "B2u (∥ b)", "relative_intensity": 0, "raman_active": false, "kinetic_energy": "O 100%", "motion": "stretches Ru–O"}, {"frequency_cm-1": 758, "symmetry": "B3g", "relative_intensity": null, "raman_active": true, "kinetic_energy": "O 98%", "motion": "stretches Ru–O"}]}, "structure": {"cell": {"a": 10.782, "b": 7.309, "c": 5.294}, "sites": [["Ca", "4c", 0.0456, 0.25, 0.0452], ["Ru", "8d", 0.1394, 0.501, 0.5589], ["O", "4c", 0.1446, 0.25, 0.4457], ["O", "4c", 0.3744, 0.25, 0.1733], ["O", "8d", 0.0231, 0.5418, 0.2742], ["O", "8d", 0.2177, 0.0627, 0.8676]], "relaxed_in": "r²SCAN", "starting_structure": "a guess, made by putting other elements into another crystal's structure, and relaxing or resizing it with learned potentials"}, "ground_state": {"method": "r²SCAN", "program": "dft", "energy_above_hull_meV_per_atom": 0, "magnetic_order": "antiferromagnetic"}, "notes_on_the_results": {"notes": ["The second strongest line, at 558 cm⁻¹, is 96% as strong as the strongest, so a small error could make them change places.", "The Born charges, as means over directions and each element's atoms, are 2.73 for Ca, 8.17 for Ru and −3.18 for O. A line's dipole needn't follow from the mean Born charges, since their principal values run from 2.20 to 3.65 for Ca, from 5.39 to 11.07 for Ru and from −7.97 to −0.63 for O.", "The remaining notes are on the crystal's structure and ground state.", "Without a U, the gap in r²SCAN of a compound with moments on an open d shell can be several times too narrow.", "The ground state leaves out spin–orbit coupling, which is strong on Ru, and can change or remove the moments, and with them the order and any gap."]}, "run_times": {"this_property": ["r²SCAN finite-difference Γ-point phonons with their ground state (36 atoms, 96 k-points, spin-polarised): 85 min on 16 vCPUs (Intel Xeon).", "r²SCAN single point with Berry-phase polarisation, 31 runs (36 atoms, 140 k-points, spin-polarised): 47 s to 5.6 min each on 16 vCPUs, summing to 91 min.", "HSE06 single point (36 atoms, 16 k-points, spin-polarised): 4.7 min on 16 vCPUs (Intel Xeon).", "HSE06 DFPT permittivity and Born charges with their ground state (36 atoms, 16 k-points, further k-points of its own for the field's response, spin-polarised): 50 min on 32 vCPUs (Intel Xeon).", "Together these used 75 vCPU-hours."]}}